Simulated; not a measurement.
{"formula": "TlCuMnSe2", "space_group": "I-4m2", "property": "Bader charges", "method": {"name": "r²SCAN, with Bader's analysis of the density", "program": "our DFT code", "known_error": "In our tests on over 100 crystals, our DFT code's and VASP's mean charges of an element differed by 0.01 e in the median, and by about 0.3 e at most, in perchlorates, where our DFT code's match a calculation with all the electrons."}, "notes": ["A Bader charge is not an oxidation state: in a salt it's usually smaller, and in an alloy it also counts how the atoms share the space.", "Our own script averages the atoms' charges, and gives any maximum of the density on a bond between two like atoms of a non-metal or metalloid to those atoms.", "The values leave out spin–orbit coupling.", "The remaining notes are on the crystal's structure and ground state.", "With spin–orbit coupling a gap in r²SCAN is usually too narrow, so it needn't be nearer the real one than the gap without.", "r²SCAN can choose the wrong magnetic order, or give one to a crystal that really has none."], "caution": "The crystal's structure or ground state is in some doubt; see the notes after the results.", "structure": {"cell": {"a": 4.048, "c": 13.956}, "sites": [["Tl", "2a", 0, 0, 0], ["Cu", "2c", 0, 0.5, 0.25], ["Mn", "2d", 0, 0.5, 0.75], ["Se", "4e", 0, 0, 0.357]], "relaxed_in": "r²SCAN", "starting_structure": "a calculated one from the Materials Project"}, "values": {"mean_charges_e": {"Tl": 0.61, "Cu": 0.31, "Mn": 1.04, "Se": -0.98}, "mean_basin_volumes_Å3": {"Tl": 30.0, "Cu": 14.3, "Mn": 12.9, "Se": 28.6}}, "ground_state": {"method": "r²SCAN", "program": "our DFT code", "energy_above_hull_meV_per_atom": 0, "magnetic_order": "antiferromagnetic"}, "notes_on_the_results": {"notes": ["The remaining notes are on the crystal's structure and ground state.", "Without a U, the gap in r²SCAN of a compound with moments on an open d shell can be several times too narrow."]}, "run_times": {"this_property": ["Our DFT code, r²SCAN single point with Bader charges (10 atoms, 160 k-points, spin-polarised): 3.1 min on 4 vCPUs (Intel Xeon)."]}}